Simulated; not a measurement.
{"formula": "Hf3Zr6O", "space_group": "Cmc2_1", "property": "relaxed structure and formation energy", "method": {"name": "r²SCAN", "program": "dft", "known_error": "On alloys and other crystals with few anions or none in our tests, it missed measured formation enthalpies by 0.05 eV per atom and volumes by 1.5% on average. Its competing phases and elements may have used any of our builds. Put on one zero, their energies agreed within 0.13 meV per atom in nine of ten, but about one magnetic run in fifty ended in another state."}, "notes": ["A learned potential took the relaxation's first steps, and DFT finished it. No distortion of lower symmetry was looked for, except any that an order of spins or orbitals brings, so the crystal may be unstable against one.", "The values with spin–orbit coupling rest on a further run, with no atom moved. All the others leave it out.", "The hull is built from a list of measured and predicted phases of these elements, in the same method. Most of those were relaxed by a learned potential and then loosely by DFT, which in a few left the potential's cell as it was.", "In our tests the cohesive energies of 22 transition metals missed by 0.4 eV per atom on average, and a compound carries its elements' errors in proportion.", "The states at the Fermi level are averaged over about 0.1 eV.", "A label such as Hf1 counts that element's sites, in the structure's order.", "The formation energy is relative to hcp Hf, ω-Zr (lower in r²SCAN than its usual form) and O₂ molecules.", "Our list of phases has no other structure of this formula, so none was compared."], "structure": {"cell": {"a": 9.704, "b": 16.886, "c": 5.141}, "sites": [["Hf", "4a", 0, 0.1111, 0], ["Hf", "8b", 0.1661, 0.3877, 0.501], ["Zr", "4a", 0, 0.2226, 0.5023], ["Zr", "4a", 0, 0.4443, 0.9956], ["Zr", "8b", 0.1658, 0.0548, 0.4995], ["Zr", "8b", 0.1652, 0.2776, 0.9982], ["O", "4a", 0, 0.3345, 0.2537]], "relaxed_in": "r²SCAN", "before_relaxation": {"source": "a calculated one from the Alexandria database", "space_group": "Cmc2_1", "cell": {"a": 9.712, "b": 16.899, "c": 5.154}, "sites": [["Hf", "4a", 0, 0.1107, 0], ["Hf", "8b", 0.1664, 0.3878, 0.4985], ["Zr", "4a", 0, 0.2217, 0.5002], ["Zr", "4a", 0, 0.445, 0.9911], ["Zr", "8b", 0.1658, 0.0546, 0.4994], ["Zr", "8b", 0.1657, 0.2774, 0.9942], ["O", "4a", 0, 0.335, 0.2526]]}}, "values": {"formation_energy_eV_per_atom": -0.597, "energy_above_hull_meV_per_atom": 27, "cohesive_energy_eV_per_atom": 6.2, "band_gap_eV": 0.0, "states_at_fermi_level_per_eV_per_atom": 0.54, "unenhanced_sommerfeld_coefficient_mJ_per_K2_per_mol_of_atoms": 1.27, "density_g_per_cm3": 8.66, "volume_Å3_per_atom": 21.06, "magnetic_order": "none", "formation_energy_with_spin_orbit_eV_per_atom": -0.598, "band_gap_with_spin_orbit_eV": 0.0, "states_at_fermi_level_with_spin_orbit_per_eV_per_atom": 0.54, "dimensions_of_bonding": 3, "is_polar": true, "nearest_neighbours_Å": {"Hf–O": 2.24, "Zr–O": 2.28, "Zr–Zr": 3.15, "Hf–Zr": 3.16}, "neighbours": {"Hf1": "10 Zr at 3.18 to 3.24 Å and 2 Hf at 3.24 Å [anticuboctahedron]", "Hf2": "1 O at 2.24 Å, 10 Zr at 3.16 to 3.26 Å and 2 Hf at 3.22 and 3.24 Å", "Zr1 and Zr4": "1 O at 2.28 Å, 8 Zr at 3.15 to 3.27 Å and 4 Hf at 3.16 to 3.24 Å", "Zr2": "1 O at 2.28 Å, 6 Hf (2 at 3.16, 2 at 3.20 and 2 at 3.26 Å) and 6 Zr (2 at 3.19 and 4 at 3.24 Å)", "Zr3": "6 Zr at 3.17 to 3.27 Å and 6 Hf at 3.18 to 3.26 Å [anticuboctahedron]", "O": "2 Hf at 2.24 Å and 4 Zr at 2.28 Å [OHf₂Zr₄ octahedron]"}, "lowest_mixture_of_other_formulas": [{"formula": "HfZr2", "space_group": "P6/mmm", "share_of_atoms": 0.54, "formation_energy_eV_per_atom": -0.03, "structure_is_from": "OQMD"}, {"formula": "Zr3O", "space_group": "R-3c", "share_of_atoms": 0.32, "formation_energy_eV_per_atom": -1.52, "structure_is_from": "the Materials Project"}, {"formula": "Hf6O", "space_group": "P-31c", "share_of_atoms": 0.14, "formation_energy_eV_per_atom": -0.865, "structure_is_by_analogy": true}], "energy_above_that_mixture_meV_per_atom": 27}, "notes_on_the_results": {"notes": ["The relaxed crystal is itself among the listed phases, one from Alexandria.", "No lower state came from starting with parallel or opposed spins."]}, "run_times": {"relaxation_and_ground_state": ["The learned potential PET-MAD, first guess at the structure, which DFT may not use (20 atoms): 11 s on 4 vCPUs (AMD EPYC).", "r²SCAN single point, 4 runs (20 atoms): from 39 s (96 k-points, light settings) to 59 s (105 k-points, light settings) on 4 vCPUs (AMD EPYC), summing to 3.2 min.", "r²SCAN single point, 9 runs: from 26 s (20 atoms, 105 k-points, spin-polarised, light settings) to 1.9 min (40 atoms, 48 k-points, spin-polarised, light settings) on 16 vCPUs (AMD EPYC), summing to 7.6 min.", "r²SCAN relaxation (20 atoms, 96 k-points, 5 steps): 32 s on 16 vCPUs (AMD EPYC).", "r²SCAN single point with band energies (20 atoms, 120 k-points, bands at 116 k-points): 64 s on 16 vCPUs (AMD EPYC).", "r²SCAN single point with density of states (20 atoms, 54 k-points, 432-point k-mesh for the density of states): 36 s on 16 vCPUs (AMD EPYC).", "r²SCAN+SOC single point with density of states (20 atoms, 54 k-points, 432-point k-mesh for the density of states): 2.6 min on 16 vCPUs (AMD EPYC).", "Together these used 3.5 vCPU-hours."]}}